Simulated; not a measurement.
{"formula": "C10H16N2O7", "space_group": "P1", "property": "orbital make-up of the electronic states", "method": {"name": "r²SCAN+rVV10, with Löwdin's projections of the states", "program": "our DFT code", "known_error": "In our tests on 61 crystals, our DFT code and VASP agreed within 0.05 eV on a centre and 1 point on a share nine times in ten, but another choice of orbitals often changes a share by 10 to 60% of itself, and typically moves a centre by 0.1 eV, or by 0.3 for an early metal's d and 0.7 for a metal's p."}, "notes": ["Our DFT code projects the states on free atoms' orbitals, made orthogonal by Löwdin's method, and our own script averages over energy, so counts and shares are approximate.", "A shell's centre is the mean energy of the middle 80% of its filled states, over all its element's atoms, and its marks are the means around their 10% and 90% points. Its count includes its share of the bonds, so a formally empty shell has one too.", "Energies are from the valence-band top, and states are counted down to −12 eV. A shell may have gaps between its marks, so its centre is a mean and needn't be a level. Weight in a distant band can pull a mark far out, and the centre too.", "The shares of the highest filled and the lowest empty state are means over any states that are degenerate with them. Those within 0.3 eV can differ, since a flatter band nearby can outweigh that state.", "The rest of the states lies in shells that aren't named, such as most elements' outer s, or in no orbital, as between the atoms.", "The remaining notes are on the crystal's structure and ground state.", "The gap in r²SCAN+rVV10 is typically 20 to 30% too narrow, by our tests."], "caution": "Some of these results are doubtful; see the notes after them.", "values": {"filled_shells": {"C 2p": {"electrons_per_atom": 2.5, "centre_eV": -5.44, "lower_mark_eV": -9.4, "upper_mark_eV": -1.8}, "H 1s": {"electrons_per_atom": 0.5, "centre_eV": -6.39, "lower_mark_eV": -9.9, "upper_mark_eV": -3.1}, "O 2p": {"electrons_per_atom": 4.7, "centre_eV": -3.87, "lower_mark_eV": -8.1, "upper_mark_eV": -1.2}, "N 2p": {"electrons_per_atom": 3.8, "centre_eV": -6.04, "lower_mark_eV": -10.4, "upper_mark_eV": -1.0}}, "shares_within_0.3_eV_of_the_valence_band_top_percent": {"C 2p": 53, "N 2p": 44, "O 2p": 1, "the rest": 1}, "shares_within_0.3_eV_of_the_conduction_band_bottom_percent": {"C 2p": 73, "N 2p": 18, "H 1s": 4, "the rest": 5}, "shares_of_the_highest_filled_state_percent": {"C 2p": 52, "N 2p": 45, "O 2p": 1, "the rest": 1}, "shares_of_the_lowest_empty_state_percent": {"C 2p": 73, "N 2p": 18, "H 1s": 4, "the rest": 5}}, "structure": {"cell": {"a": 7.121, "b": 9.781, "c": 10.53, "alpha": 117.76, "beta": 105.8, "gamma": 91.56}, "sites": [["C", "1a", 0, 0, 0], ["C", "1a", 0.0159, 0.8305, 0.9288], ["C", "1a", 0.0581, 0.7562, 0.0138], ["C", "1a", 0.0772, 0.5965, 0.9465], ["C", "1a", 0.0929, 0.0966, 0.6962], ["C", "1a", 0.1094, 0.0901, 0.5514], ["C", "1a", 0.2425, 0.3869, 0.3427], ["C", "1a", 0.3213, 0.0815, 0.5442], ["C", "1a", 0.4543, 0.375, 0.3407], ["C", "1a", 0.5173, 0.7413, 0.8248], ["C", "1a", 0.5323, 0.5092, 0.3223], ["C", "1a", 0.5361, 0.8186, 0.9799], ["C", "1a", 0.5779, 0.5099, 0.838], ["C", "1a", 0.5749, 0.741, 0.0622], ["C", "1a", 0.5966, 0.5819, 0.9882], ["C", "1a", 0.5931, 0.8211, 0.2261], ["C", "1a", 0.7423, 0.502, 0.3132], ["C", "1a", 0.879, 0.0999, 0.6952], ["C", "1a", 0.9891, 0.7441, 0.7718], ["C", "1a", 1.0081, 0.5901, 0.7091], ["H", "1a", 0.0155, -0.019, 0.4539], ["H", "1a", 0.0652, 0.404, 0.7414], ["H", "1a", 0.0209, 0.0503, 0.1205], ["H", "1a", 0.0459, 0.6808, 0.3565], ["H", "1a", 0.0776, 0.8169, 0.134], ["H", "1a", 0.1199, 0.4035, 0.9687], ["H", "1a", 0.127, 0.5789, 0.136], ["H", "1a", 0.1332, 0.2622, 0.5088], ["H", "1a", 0.1104, 0.0678, 0.9865], ["H", "1a", 0.1321, -0.0119, 0.6944], ["H", "1a", 0.2542, 0.7736, 0.3999], ["H", "1a", 0.3481, 0.208, 0.8574], ["H", "1a", 0.4352, 0.4955, 0.2146], ["H", "1a", 0.4512, 0.2646, 0.2403], ["H", "1a", 0.4717, 0.7511, 0.6291], ["H", "1a", 0.4826, 0.9278, 0.7897], ["H", "1a", 0.4656, 0.7736, 0.2419], ["H", "1a", 0.5291, 0.529, 0.6467], ["H", "1a", 0.5196, 0.9407, 0.0323], ["H", "1a", 0.5315, 0.2951, 0.4818], ["H", "1a", 0.5947, 0.3893, 0.7734], ["H", "1a", 0.6002, 0.9476, 0.2741], ["H", "1a", 0.6048, 0.984, 0.5823], ["H", "1a", 0.6304, 0.5171, 0.0489], ["H", "1a", 0.631, 0.2381, 0.0248], ["H", "1a", 0.666, 0.7144, 0.4807], ["H", "1a", 0.6528, 0.1822, 0.8651], ["H", "1a", 0.7247, 0.7992, 0.2912], ["H", "1a", 0.8552, 0.0167, 0.9452], ["H", "1a", 0.9533, 0.7968, 0.6999], ["H", "1a", 0.9789, 0.372, 0.2165], ["H", "1a", 0.9918, 0.5168, 0.5908], ["O", "1a", 0.0448, 0.2229, 0.5457], ["O", "1a", 0.1214, 0.3598, 0.2119], ["O", "1a", 0.1302, 0.722, 0.3175], ["O", "1a", 0.1968, 0.4202, 0.4559], ["O", "1a", 0.2141, 0.2314, 0.8262], ["O", "1a", 0.3911, 0.1662, 0.5035], ["O", "1a", 0.4067, 0.9844, 0.5772], ["O", "1a", 0.5313, 0.6558, 0.4442], ["O", "1a", 0.5659, 0.1646, 0.9163], ["O", "1a", 0.5796, 0.3855, 0.4749], ["O", "1a", 0.7561, 0.972, 0.5874], ["O", "1a", 0.7681, 0.3782, 0.2075], ["O", "1a", 0.8315, 0.214, 0.7888], ["O", "1a", 0.8702, 0.621, 0.4085], ["N", "1a", 0.0517, 0.5199, 0.7955], ["N", "1a", 0.1205, 0.5208, 0.0244], ["N", "1a", 0.4796, 0.8103, 0.7398], ["N", "1a", 0.5388, 0.5887, 0.7597]], "relaxed_in": "r²SCAN+rVV10", "starting_structure": "a measured one from the Crystallography Open Database"}, "ground_state": {"method": "r²SCAN+rVV10", "program": "our DFT code", "energy_above_hull_meV_per_atom": 149, "magnetic_order": "none"}, "notes_on_the_results": {"notes": ["What a shell has below the lowest energy that is counted, as in the 2s bands of N, O and F, is left out, so its count can be short. That limit may run through a band here, so the marks and centres of N 2p may depend on it."]}, "run_times": {"this_property": ["Our DFT code, r²SCAN+rVV10 single point with density of states (70 atoms, 36 k-points, 441-point k-mesh for the density of states): 7.8 min on 16 vCPUs (AMD EPYC)."]}}